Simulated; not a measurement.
{"material": "amorphous SiO₂/largely crystalline HfO₂ with an oxide layer of 75% Ca and 25% Na", "family": "dipole layers between amorphous silica and largely crystalline hafnia", "design": {"dopant": "Ca", "codopant": "Na", "share": 25}, "added_cations_1e14_per_cm2": {"Ca": 5.44, "Na": 1.81}, "method": "Learned potentials made this structure. NEP89 quenched the two films, and PET-MAD relaxed them, and then, with every mass set to 25 u, melted the middle of the stack at 5000 K, held it at 3200 K for 4.5 ps, cooled it to 1400 K in 9 ps and then to 100 K, and relaxed it. r²SCAN at 500 eV (PAW, Γ point, dipole correction) then relaxed it for up to 12 steps, towards 0.12 eV/Å. Atoms tagged 0 stayed where the potentials put them, and those tagged 2 moved as one body. The undoped stacks' and crystalline oxides' values were calculated beforehand in the DFT code, with the same PAW files. A threshold shift is the vacuum step of a blank, which is the same stack with a layer of HfO₂, less this stack's.", "check_against_measurements": "This method missed its check: for six elements, differences between mean shifts were 0.32 V off, where 0.25 was allowed and predicting no change gives 0.44. That supports a large change's direction, and not its size. The other quantities are unchecked. No measured shift was compared for Ca. No measured shift was compared for Na.", "limits": "There is no silicon channel, gate metal or fixed charge, and the layer was put at the interface by hand. The potentials have no explicit long-range electrostatics. PET-MAD's energies favour large dipoles more than r²SCAN's do, so it probably exaggerates differences between layers. The slab's free faces can set its gap. The melt's height is fixed by an assumed volume for each oxide, which the added thickness mostly repeats.", "note": "This is one small glass. Its step scatters from glass to glass by 0.6 to 1.2 V, depending on the layer, so only the mean of many is a prediction. A state's shares are as the DFT code divides it among the atoms, and another division would give other shares.", "zero_of_the_shifts": "The blank only adds HfO₂ to HfO₂, which should shift nothing, yet its vacuum step lies 0.26 ± 0.05 V from that of the stack with no layer, for an unknown cause. So the zero of these shifts is unsure by about that much, and those from the blank were mostly more negative than the measured ones.", "threshold_shift_of_all_cells_V": {"mean": -1.138, "standard_error": 0.086, "cells": 128, "mean_from_the_stack_with_no_layer": -0.874}, "r2SCAN": {"vacuum_step_hafnia_less_silica_eV": -0.033, "slab_gap_eV": 3.592, "highest_filled_state_shares": {"O": 0.95, "Si": 0.0, "Hf": 0.05, "Ca": 0.0, "Na": 0.0}, "lowest_empty_state_shares": {"O": 0.57, "Si": 0.37, "Hf": 0.0, "Ca": 0.05, "Na": 0.01}, "threshold_shift_V": -1.56, "largest_force_left_eV_per_angstrom": 0.077, "dopants": {"Ca": {"effective_coordination_number": 4.78, "oxygen_bond_angstrom": 2.331, "share_of_its_oxygens_on_Si": 0.56, "share_of_its_oxygens_on_Hf": 0.56}, "Na": {"effective_coordination_number": 4.0, "oxygen_bond_angstrom": 2.318, "share_of_its_oxygens_on_Si": 0.0, "share_of_its_oxygens_on_Hf": 1.0}}, "Si_O_Si_bridges": 42, "oxygens_on_one_Si": 11, "O_O_bonds": 0}, "structure_from_the_learned_potentials": {"cell_angstrom": [10.5, 10.5, 29.0], "elements": "O O O Si O O Si O O Si Si Si O O Si Si O Si O Si O Si Si Si O O Si O Si O O O Si Si O O Si O O Si O O Si O O O O O O O O O O Si O Si Si O O Si O O O O O O O O Si O O O O O O O Hf Hf Hf Hf Hf Hf O Hf O Hf O O O O Hf O Hf O O O Hf O O Hf O O O O O O Hf Hf O O O O Hf Hf O O O O O O O O O O Hf O O O O O Hf Hf Hf Hf O Hf O Hf O O O O O Hf Ca O Na Ca O O O O Na Ca Ca Ca O O Ca", "tags": "100100001000001110111101111100100010100001000010111100110001100001110101211222212111111212221122221122111111212121212111212221212211222212121221111111111111111", "positions_angstrom": [[7.963, 0.597, 15.493], [1.394, 6.51, 7.738], [8.62, 4.161, 5.481], [0.482, 6.375, 11.206], [8.257, 10.079, 9.02], [5.277, 7.773, 5.952], [3.845, 8.242, 6.52], [9.301, 0.424, 6.919], [5.047, 8.157, 10.58], [4.896, 7.31, 9.231], [1.675, 0.043, 9.106], [8.517, 4.153, 8.609], [9.757, 8.275, 7.652], [2.667, 0.768, 8.069], [8.533, 9.917, 10.655], [7.126, 2.14, 11.401], [5.978, 2.064, 12.526], [6.628, 7.547, 6.806], [4.186, 5.889, 9.697], [5.006, 0.891, 13.134], [3.961, 2.218, 10.188], [6.475, 6.31, 13.782], [4.367, 3.67, 6.523], [6.006, 8.652, 11.82], [10.004, 9.688, 11.171], [9.753, 5.44, 11.902], [8.236, 4.872, 11.536], [10.032, 8.601, 15.419], [2.022, 5.938, 6.355], [6.277, 7.185, 8.373], [7.514, 8.744, 11.257], [3.202, 4.806, 6.389], [3.911, 0.792, 7.059], [8.727, 9.536, 7.57], [6.478, 2.566, 9.952], [3.847, 7.892, 8.124], [0.951, 9.275, 15.815], [3.892, 2.138, 6.101], [4.679, 3.568, 8.113], [0.535, 7.675, 8.458], [0.061, 2.708, 6.649], [8.266, 3.268, 11.889], [7.195, 4.681, 6.151], [7.486, 8.92, 6.738], [1.434, 8.998, 8.702], [0.747, 5.16, 5.639], [5.824, 7.665, 13.096], [3.81, 9.864, 6.278], [10.455, 7.075, 9.858], [7.955, 0.801, 11.292], [5.278, 5.634, 14.65], [3.475, 1.182, 12.644], [7.202, 4.192, 7.689], [10.064, 4.243, 6.3], [7.081, 5.521, 12.423], [3.256, 5.552, 10.944], [5.148, 2.332, 9.041], [7.341, 6.294, 6.09], [0.371, 0.977, 8.905], [2.83, 1.662, 11.222], [2.298, 0.176, 10.606], [2.702, 7.331, 5.766], [9.688, 4.899, 7.752], [8.979, 2.593, 8.725], [5.714, 4.137, 5.673], [1.704, 5.404, 10.64], [3.798, 5.556, 12.367], [8.148, 4.979, 9.943], [9.943, 1.676, 7.774], [1.021, 7.324, 12.362], [5.21, 1.019, 8.055], [5.423, 10.052, 12.315], [10.061, 0.818, 23.519], [1.561, 9.008, 17.323], [7.714, 2.053, 17.713], [1.312, 3.211, 21.503], [3.064, 4.629, 21.985], [1.311, 1.966, 23.091], [8.317, 7.211, 23.094], [3.014, 5.911, 18.191], [6.564, 4.63, 21.984], [8.337, 3.239, 19.22], [8.939, 10.012, 17.65], [8.326, 9.061, 19.248], [2.904, 3.034, 15.65], [1.364, 8.767, 19.312], [0.763, 0.422, 15.92], [8.323, 8.46, 21.512], [4.754, 4.802, 17.884], [1.313, 5.739, 21.704], [10.064, 9.875, 21.997], [1.315, 8.46, 21.511], [1.256, 2.994, 19.411], [10.081, 4.374, 19.894], [10.067, 8.507, 23.474], [3.063, 8.509, 23.467], [8.313, 1.964, 23.089], [3.061, 3.261, 23.46], [9.266, 7.375, 18.871], [4.587, 4.088, 15.971], [10.062, 3.26, 23.465], [4.812, 0.49, 21.701], [2.912, 5.654, 16.184], [2.895, 1.979, 19.05], [6.786, 8.226, 18.111], [8.364, 4.769, 18.021], [5.067, 9.162, 18.85], [1.192, 4.204, 15.797], [4.815, 5.743, 21.696], [10.178, 2.075, 18.584], [6.56, 3.26, 23.455], [3.087, 9.65, 19.782], [3.061, 9.877, 21.993], [6.272, 1.372, 16.284], [3.068, 6.066, 23.513], [6.494, 3.938, 19.817], [8.315, 0.487, 21.705], [6.265, 3.189, 15.424], [4.851, 2.416, 17.42], [1.37, 6.778, 19.019], [3.062, 0.82, 23.516], [1.345, 4.329, 17.92], [1.31, 0.488, 21.706], [4.81, 3.217, 21.501], [6.562, 9.878, 21.993], [6.588, 9.988, 19.932], [6.564, 6.067, 23.512], [5.078, 10.345, 17.293], [8.318, 3.211, 21.503], [8.315, 5.74, 21.701], [9.482, 1.209, 16.692], [4.606, 3.231, 19.255], [4.811, 1.966, 23.085], [4.816, 7.213, 23.091], [10.063, 6.065, 23.517], [10.064, 4.626, 21.989], [10.22, 9.748, 19.922], [1.314, 7.212, 23.095], [1.126, 4.979, 13.999], [6.566, 8.509, 23.465], [4.142, 7.427, 18.512], [4.814, 8.465, 21.509], [6.56, 0.82, 23.513], [10.126, 5.766, 18.277], [7.888, 8.732, 16.054], [10.155, 2.902, 15.501], [8.179, 4.361, 15.838], [1.234, 9.55, 12.49], [7.755, 6.665, 14.692], [1.587, 2.571, 11.53], [10.342, 5.738, 16.304], [1.991, 8.829, 14.632], [6.531, 6.06, 18.579], [3.053, 0.967, 16.835], [10.046, 6.712, 14.275], [2.987, 6.684, 14.155], [5.045, 0.755, 14.715], [3.083, 4.507, 19.836], [0.137, 3.245, 12.951]]}, "structure_after_r2SCAN": {"cell_angstrom": [10.5, 10.5, 29.0], "elements": "O O O Si O O Si O O Si Si Si O O Si Si O Si O Si O Si Si Si O O Si O Si O O O Si Si O O Si O O Si O O Si O O O O O O O O O O Si O Si Si O O Si O O O O O O O O Si O O O O O O O Hf Hf Hf Hf Hf Hf O Hf O Hf O O O O Hf O Hf O O O Hf O O Hf O O O O O O Hf Hf O O O O Hf Hf O O O O O O O O O O Hf O O O O O Hf Hf Hf Hf O Hf O Hf O O O O O Hf Ca O Na Ca O O O O Na Ca Ca Ca O O Ca", "tags": "100100001000001110111101111100100010100001000010111100110001100001110101211222212111111212221122221122111111212121212111212221212211222212121221111111111111111", "positions_angstrom": [[8.449, 0.628, 15.219], [1.394, 6.51, 7.738], [8.62, 4.161, 5.481], [0.626, 6.321, 11.138], [8.257, 10.079, 9.02], [5.277, 7.773, 5.952], [3.845, 8.242, 6.52], [9.301, 0.424, 6.919], [5.063, 8.18, 10.568], [4.896, 7.31, 9.231], [1.675, 0.043, 9.106], [8.517, 4.153, 8.609], [9.757, 8.275, 7.652], [2.667, 0.768, 8.069], [8.584, 9.946, 10.636], [7.187, 2.183, 11.334], [6.021, 2.143, 12.431], [6.628, 7.547, 6.806], [4.255, 5.881, 9.705], [5.092, 0.953, 13.058], [3.988, 2.223, 10.191], [6.816, 6.464, 13.664], [4.367, 3.67, 6.523], [6.061, 8.717, 11.751], [10.062, 9.7, 11.107], [9.885, 5.419, 11.839], [8.363, 4.915, 11.471], [10.592, 8.779, 14.858], [2.022, 5.938, 6.355], [6.277, 7.185, 8.373], [7.568, 8.773, 11.212], [3.202, 4.806, 6.389], [3.911, 0.792, 7.059], [8.727, 9.536, 7.57], [6.518, 2.577, 9.888], [3.847, 7.892, 8.124], [1.475, 9.348, 15.526], [3.892, 2.138, 6.101], [4.679, 3.568, 8.113], [0.535, 7.675, 8.458], [0.061, 2.708, 6.649], [8.32, 3.315, 11.812], [7.195, 4.681, 6.151], [7.486, 8.92, 6.738], [1.434, 8.998, 8.702], [0.747, 5.16, 5.639], [5.948, 7.754, 13.065], [3.81, 9.864, 6.278], [10.498, 7.014, 9.832], [8.018, 0.838, 11.271], [5.727, 5.749, 14.595], [3.543, 1.214, 12.633], [7.202, 4.192, 7.689], [10.064, 4.243, 6.3], [7.229, 5.651, 12.293], [3.361, 5.466, 10.962], [5.148, 2.332, 9.041], [7.341, 6.294, 6.09], [0.371, 0.977, 8.905], [2.862, 1.628, 11.211], [2.346, 0.147, 10.588], [2.702, 7.331, 5.766], [9.688, 4.899, 7.752], [8.979, 2.593, 8.725], [5.714, 4.137, 5.673], [1.822, 5.324, 10.588], [3.97, 5.467, 12.359], [8.188, 5.034, 9.896], [9.943, 1.676, 7.774], [1.224, 7.33, 12.204], [5.21, 1.019, 8.055], [5.491, 10.128, 12.205], [10.64, 0.822, 23.216], [1.964, 8.965, 17.03], [8.215, 1.97, 17.492], [1.891, 3.215, 21.2], [3.644, 4.632, 21.681], [1.891, 1.97, 22.788], [8.897, 7.214, 22.791], [3.474, 5.937, 17.896], [7.143, 4.633, 21.68], [8.889, 3.194, 18.964], [9.528, 9.918, 17.312], [8.873, 9.0, 18.946], [3.384, 3.08, 15.364], [1.993, 8.765, 19.03], [1.296, 0.487, 15.673], [8.902, 8.464, 21.208], [5.258, 4.906, 17.61], [1.893, 5.743, 21.4], [10.644, 9.878, 21.694], [1.895, 8.464, 21.207], [1.811, 2.995, 19.12], [10.626, 4.351, 19.603], [10.647, 8.511, 23.17], [3.642, 8.512, 23.164], [8.892, 1.967, 22.786], [3.641, 3.265, 23.156], [9.504, 7.188, 18.618], [5.07, 4.106, 15.724], [10.642, 3.263, 23.161], [5.392, 0.494, 21.397], [3.333, 5.679, 15.889], [3.465, 2.041, 18.749], [7.251, 8.262, 17.746], [8.946, 4.628, 17.677], [5.607, 9.182, 18.564], [1.668, 4.226, 15.485], [5.394, 5.747, 21.392], [10.724, 2.037, 18.316], [7.14, 3.264, 23.152], [3.658, 9.744, 19.504], [3.641, 9.881, 21.69], [6.784, 1.418, 16.042], [3.647, 6.07, 23.209], [7.065, 3.972, 19.508], [8.895, 0.49, 21.401], [6.757, 3.214, 15.119], [5.387, 2.513, 17.132], [1.808, 6.784, 18.737], [3.642, 0.824, 23.212], [1.848, 4.326, 17.624], [1.89, 0.492, 21.403], [5.39, 3.22, 21.197], [7.142, 9.881, 21.689], [7.174, 9.963, 19.626], [7.144, 6.07, 23.208], [5.622, 10.437, 17.079], [8.898, 3.215, 21.199], [8.895, 5.743, 21.397], [9.995, 1.204, 16.479], [5.153, 3.316, 18.973], [5.391, 1.97, 22.782], [5.396, 7.216, 22.787], [10.643, 6.068, 23.213], [10.644, 4.63, 21.685], [10.781, 9.65, 19.591], [1.894, 7.215, 22.792], [1.323, 4.858, 13.692], [7.145, 8.512, 23.161], [4.445, 7.568, 18.176], [5.394, 8.469, 21.205], [7.14, 0.824, 23.21], [10.621, 5.748, 18.016], [8.388, 8.833, 15.727], [10.579, 2.903, 15.3], [8.66, 4.317, 15.557], [1.223, 9.535, 12.536], [8.165, 6.862, 14.423], [1.593, 2.505, 11.461], [10.862, 5.811, 16.051], [2.606, 8.958, 14.414], [7.225, 6.062, 18.21], [3.61, 1.014, 16.483], [10.453, 6.69, 14.084], [3.672, 6.956, 14.066], [5.294, 0.819, 14.625], [3.608, 4.55, 19.541], [0.169, 3.145, 12.904]]}, "run_times": ["melt and quench of 2 cells with the learned potential PET-MAD, 64 runs (159 atoms): 2,047 to 5,089 s each on 4 vCPUs (AMD EPYC, Intel Xeon).", "r²SCAN relaxation, 128 runs (159 atoms): 94 to 1,174 s each on 16 vCPUs (AMD EPYC, Intel Xeon).", "HSE06 single point, 4 runs (159 atoms): 416 to 817 s each on 16 vCPUs (AMD EPYC, Intel Xeon)."]}